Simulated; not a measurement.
{"formula": "BaSr3Pd2", "space_group": "C2/m", "property": "orbital make-up of the electronic states", "method": {"name": "r²SCAN+rVV10, with Löwdin's projections of the states", "program": "our DFT code", "known_error": "In our tests on 61 crystals, our DFT code and VASP agreed within 0.05 eV on a centre and 1 point on a share nine times in ten, but another choice of orbitals often changes a share by 10 to 60% of itself, and typically moves a centre by 0.1 eV, or by 0.3 for an early metal's d and 0.7 for a metal's p."}, "notes": ["Our DFT code projects the states on free atoms' orbitals, made orthogonal by Löwdin's method, and our own script averages over energy, so counts and shares are approximate.", "A shell's centre is the mean energy of the middle 80% of its filled states, over all its element's atoms, and its marks are the means around their 10% and 90% points. Its count includes its share of the bonds, so a formally empty shell has one too.", "Energies are from the Fermi level, and states are counted down to −12 eV, or −17 for Ba 5p. A shell may have gaps between its marks, so its centre is a mean and needn't be a level. Weight in a distant band can pull a mark far out, and the centre too.", "Densities of states are of both spins, and are converged to about 5%, except beside narrow peaks and in dips. Those at the Fermi level are averaged over about 0.1 eV, so beside a steep edge they take in its tail.", "The rest of the states lies in shells that aren't named, such as most elements' outer s, or in no orbital, as between the atoms. Most metals' empty p shells aren't projected on, so their neighbours' counts and shares take in part of that weight.", "The empty d shells of Ba and Sr are projected on for the shares, and not for the counts.", "The d shells of Ba and Sr are wide enough to take in part of the neighbours' states, so their weight at the Fermi level can be too high.", "These states are calculated without spin–orbit coupling, which would split Ba 5p."], "values": {"filled_shells": {"Ba 5p": {"electrons_per_atom": 6.0, "centre_eV": -14.07, "lower_mark_eV": -14.2, "upper_mark_eV": -14.0}, "Pd 4d": {"electrons_per_atom": 9.7, "centre_eV": -2.78, "lower_mark_eV": -3.4, "upper_mark_eV": -2.0}}, "states_at_the_fermi_level_per_eV_per_atom": 0.43, "mean_states_per_eV_per_atom_in_ranges_from_the_fermi_level": {"−1.5 to 0 eV": 0.56, "−0.3 to 0 eV": 0.44, "0 to 0.3 eV": 0.61, "0 to 1.5 eV": 0.98}, "shares_at_the_fermi_level_percent": {"Sr 4d": 49, "Ba 5d": 19, "Pd 4d": 5, "the rest": 27}, "states_at_the_fermi_level_per_eV_per_atom_of_its_element": {"Ba 5d": 0.49, "Sr 4d": 0.42, "Pd 4d": 0.063}}, "structure": {"cell": {"a": 18.367, "b": 4.506, "c": 12.97, "beta": 122.59}, "sites": [["Ba", "4i", 0.1586, 0, 0.2498], ["Sr", "4i", 0.1624, 0, 0.7554], ["Sr", "4i", 0.4031, 0, 0.0569], ["Sr", "4i", 0.404, 0, 0.5489], ["Pd", "4i", 0.2322, 0, 0.0533], ["Pd", "4i", 0.233, 0, 0.557]], "relaxed_in": "r²SCAN+rVV10", "starting_structure": "a calculated one from the Alexandria database"}, "ground_state": {"method": "r²SCAN+rVV10", "program": "our DFT code", "energy_above_hull_meV_per_atom": 22, "magnetic_order": "none"}, "notes_on_the_results": {"notes": ["Within 1.5 eV of the Fermi level the density of states, per eV and atom and averaged over about 0.1 eV, is highest (1.32) at +1.10 eV. Within 1.5 eV of the Fermi level it is lowest (0.41) at −0.05 eV."]}, "run_times": {"this_property": ["Our DFT code, r²SCAN+rVV10 single point with density of states, 2 runs (12 atoms, 9×9×9 k-mesh, 16×16×16 k-mesh for the density of states): 4.4 to 11 min each on 16 vCPUs.", "Of these, the runs added for the analysis of the shells (methods run: r²SCAN+rVV10) used 3.0 vCPU-hours.", "Of these, the runs added for the analysis of the Fermi level (methods run: r²SCAN+rVV10) used 71 vCPU-minutes.", "A calculation may also rest on runs that weren't added for it."]}}